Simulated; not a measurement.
{"formula": "PdVTe6", "space_group": "P-1", "property": "magnetic ground state among collinear orders", "method": {"name": "r²SCAN+rVV10", "program": "dft", "known_error": "On metals of V to Ni other than oxides and halides in our tests, it told rightly whether a magnet has a net moment or is an antiferromagnet in 82 of 96, made strong magnets' net moments 14% too large on average, and gave moments to 13 of 22 that have no magnetic order. Its competing phases and elements may have used any of our builds. Put on one zero, their energies agreed within 0.13 meV per atom in nine of ten, but about one magnetic run in fifty ended in another state."}, "notes": ["The moments are spins alone, and a site's is that within a sphere whose radius is about 0.4 of its atom's shortest bond.", "A label such as Te1 counts that element's sites, in the structure's order.", "The values with spin–orbit coupling rest on a further run, with no atom moved and the spins started along c. All the others leave it out.", "Plain r²SCAN's moments in the antiferromagnetic metals that we tested were about right where the measured ones are large, but 1 to 2 μB too high where those are about 2 μB or less. Plain r²SCAN also gives moments, small or large, to many metals that have no magnetic order."], "caution": "Some of these results are doubtful; see the notes after them.", "structure": {"cell": {"a": 6.581, "b": 6.55, "c": 6.674, "alpha": 66.4, "beta": 60.7, "gamma": 62.72}, "sites": [["Pd", "1a", 0, 0, 0], ["V", "1h", 0.5, 0.5, 0.5], ["Te", "2i", 0.0839, 0.7946, 0.4108], ["Te", "2i", 0.2124, 0.3108, 0.9267], ["Te", "2i", 0.4682, 0.7896, 0.7056]], "relaxed_in": "r²SCAN+rVV10", "starting_structure": "a calculated one from the Alexandria database"}, "values": {"magnetic_order": "antiferromagnetic", "kind_of_order_is_decided_in_this_method": true, "net_moment_μB_per_formula_unit": 0.0, "site_moments_μB": {"V": [1.79, -1.79], "Te1": [0.08, -0.08], "Te2": [0.04, -0.04], "Te3": [0.1, -0.1]}, "with_spin_orbit": {"sizes_of_spin_moments_μB": {"V": 1.79}}, "without_it_on_the_same_k_points": {"sizes_of_spin_moments_μB": {"V": 1.78}}, "list_of_orders": [{"order": "spins opposed in all of the V–V pairs at 6.47 Å, none at 6.58 Å and none at 6.65 Å", "energy_meV_per_magnetic_atom": -65}, {"order": "the ground state's order (spins opposed in none of the V–V pairs at 6.47 Å, all at 6.58 Å and none at 6.65 Å)", "energy_meV_per_magnetic_atom": -63}, {"order": "spins opposed in all of the V–V pairs at 6.47 Å, none at 6.58 Å and all at 6.65 Å", "energy_meV_per_magnetic_atom": -37}, {"order": "spins opposed in none of the V–V pairs at 6.47 Å, none at 6.58 Å and all at 6.65 Å", "energy_meV_per_magnetic_atom": -34}, {"order": "parallel spins", "energy_meV_per_magnetic_atom": 0}]}, "ground_state": {"method": "r²SCAN+rVV10", "program": "dft", "energy_above_hull_meV_per_atom": 120}, "notes_on_the_results": {"notes": ["By their coarse meshes of k-points, the list's energies can be several meV off.", "Spins are opposed in all of the V–V pairs at 6.55 Å and in none at 6.58 Å. The spins form alternating (010) layers, 5.7 Å apart. With its spins parallel, the net moment is 1.58 μB per formula unit, which counts the spin outside the spheres too.", "This is the lowest state found from nine collinear starts. The list's distances and energies, per V, are from rougher runs with fewer k-points, on the structure relaxed from parallel spins. With the two compared states relaxed and with the full k-points, this state lies 67 meV per V below parallel spins. The order that is lowest in the list ends 0.7 meV per V above this one. The list leaves out further states, from −32 up."]}}